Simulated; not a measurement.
{"formula": "Li", "space_group": "Im-3m", "property": "relaxed structure and ground state", "method": {"name": "PBE0", "program": "dft", "in_general": "The crystal is relaxed with density functional theory in a plane-wave PAW code, using PBE0, a hybrid functional with a quarter of exact exchange, with spin. DFT starts from a learned potential's guess (PET-MAD or PET-OMat) where that lies near the starting structure, and from the starting structure too where the guess goes far. A few collinear magnetic orders are tried wherever a moment survives, and the relaxation keeps the starting symmetry unless such an order lowers it. All this is at 0 K, for perfectly ordered crystals, without zero-point energy, spin–orbit coupling, a Hubbard U or long-range dispersion forces. Here r²SCAN relaxes each crystal first and searches its magnetic orders. PBE0 then relaxes it again on a coarser k-mesh, and its energy is corrected to the usual mesh by the change that r²SCAN shows between the two. In HSE06, where we tested it, that leaves an error of about 2 meV per atom in an insulator, and up to 20 in a metal. Where both functionals give a crystal no moments and a gap of over 0.15 eV, and r²SCAN shows that the coarser mesh displaces its structure, that is corrected in the same way."}, "notes": ["PBE0 began from r²SCAN's result, and ran on a coarser k-mesh. Its energy is corrected to the usual mesh by the change that r²SCAN shows between the two, which in a metal leaves it uncertain by 5 to 20 meV per atom."], "values": {"volume_Å3_per_atom": 20.7, "density_g_per_cm3": 0.56, "formation_energy_eV_per_atom": 0.0, "band_gap_eV": 0.0, "magnetic_order": "none"}, "structure": {"cell": {"a": 3.459}, "sites": [["Li", "2a", 0, 0, 0]], "relaxed_in": "PBE0", "starting_structure": "a measured one from the Crystallography Open Database", "before_relaxation": {"space_group": "Im-3m", "cell": {"a": 3.509}, "sites": [["Li", "2a", 0, 0, 0]]}}, "measured": ["Measured at 293 K: a = 3.509 Å (Covington and Montgomery, The Journal of Chemical Physics, 1957; COD 9012448). The relaxed volume is 4.2% smaller."], "notes_on_the_results": {"notes": ["Relaxed Li: space group Im-3m, 1 atom in the primitive cell, 20.70 Å³ per atom, 0.56 g/cm³", "Neighbours: Li has 14 Li (8 at 3.00 and 6 at 3.46 Å).", "Formation energy: 0.000 eV per atom, from bcc Li (space group Im-3m).", "Magnetism: no moments.", "r²SCAN had relaxed the crystal to 21.02 Å³ per atom.", "Band gap (PBE0): none, so it is a metal."]}, "run_times": {"this_calculation": ["r²SCAN single point, 3 runs (1 atom): from 1 s (13×13×13 k-mesh) to 2 s (22×22×22 k-mesh) on 4 vCPUs (Intel Xeon), summing to 5 s.", "r²SCAN relaxation, 3 runs (1 atom): from 5 s (22×22×22 k-mesh, 2 steps) to 9 s (16×16×16 k-mesh, spin-polarised, 5 steps) on 4 vCPUs (Intel Xeon), summing to 23 s.", "PBE0 relaxation (1 atom, 13×13×13 k-mesh, 4 steps): 82 s on 16 vCPUs (Intel Xeon).", "Together these used 24 vCPU-minutes."]}}